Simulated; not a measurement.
{"formula": "NaNdSe2", "space_group": "R-3m", "property": "electric field gradients and quadrupole couplings", "method": {"name": "r²SCAN+rVV10", "program": "our DFT code", "known_error": "In our tests on 74 crystals, 83 quadrupole couplings of various elements lay typically 10% from the measured ones, and within 25% four times in five, though small ones can be far off."}, "notes": ["The gradients are for atoms at rest. Vzz is the tensor's principal value of largest size.", "The remaining notes are on the crystal's structure and ground state.", "Nd is calculated as trivalent, with its 4f electrons held in the core, so their moment and levels are left out. Its PAW file is pslibrary's, regenerated with an added f projector that was set by agreement with VASP.", "The gap in r²SCAN+rVV10 is usually too narrow, but the 4f levels that are left out, above all Pr's and Tb's, can really lie inside a wide gap, and make the real one narrower still."], "values": {"sites": {"Na": {"Vzz_1e21_V_per_m2": 0.0}, "Nd": {"Vzz_1e21_V_per_m2": null}, "Se": {"Vzz_1e21_V_per_m2": -0.093, "asymmetry": 0.0}}}, "structure": {"cell": {"a": 4.248, "c": 20.638}, "sites": [["Na", "3a", 0, 0, 0], ["Nd", "3b", 0, 0, 0.5], ["Se", "6c", 0, 0, 0.2468]], "relaxed_in": "r²SCAN+rVV10", "starting_structure": "a calculated one from the Materials Project"}, "ground_state": {"method": "r²SCAN+rVV10", "program": "our DFT code", "energy_above_hull_meV_per_atom": 0, "magnetic_order_without_4f_moments": "none"}, "notes_on_the_results": {"notes": ["In 10²¹ V/m², Vzz comes out as +1.74 (asymmetry 0.00) at Nd. That isn't given as a value, since the 4f electrons are frozen as a round shell, which leaves out their own gradient.", "At Na, Vzz is under 0.005 in size, and is counted as zero."]}, "run_times": {"this_property": ["Our DFT code, r²SCAN+rVV10 single point with electric field gradients (4 atoms, 392 k-points): 8 s on 4 vCPUs (AMD EPYC)."]}}